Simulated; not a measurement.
{"title": "Electromigration barriers: the Si vacancy on ScSi(010)", "crystal": {"formula": "ScSi", "structure": "CrB type", "space group": "Cmcm (63)", "r²SCAN conventional cell's edges in Å, and its angles": [3.992, 9.892, 3.663, 90.0, 90.0, 90.0]}, "face": "An ideal cut, bare and relaxed, with no search for a reconstruction or segregation. It has Sc and Si outermost. Of this plane's 4 ideal cuts it's the lowest in r²SCAN, at the exact composition. Of the 5 densest lattice planes that were compared, this has the lowest r²SCAN surface energy, as the mean of a cut's two sides. Those cuts are all between whole layers. A face with only part of its top layer wasn't among them, and can be lower.", "method": "Plane-wave PAW DFT, in a periodic slab of 64 atoms, 7.5 Å thick, with its lowest layers held, about 15 Å of vacuum and a dipole correction, at the perfect crystal's lattice at 0 K, with no spin–orbit coupling or zero-point energy. The learned potential PET-MAD proposed the starting structures, and gives none of the values. Structures and vibrations are r²SCAN's, without spin, with 0.25 eV of Gaussian smearing and k-points about 0.21 Å⁻¹ apart. Energies are single points on an interpolated mesh that is twice as fine, extrapolated from 0.15 eV of smearing to none, each with a search for lower electronic and magnetic states at 0.29 Å⁻¹. PBEsol and RPBE take those structures, scaled to their own volumes of the crystal. The smooth cutoff's middle is 360 eV in r²SCAN and 360 eV in the others.", "lab_check": "This method missed its lab check. The main method differed from 11 measured barriers of a metal's own adatom, on faces of Al, Cu, Ir, Rh and W, by 22% on average (9 too high), and gave no value for 1 more. Our limit for passing is 20%. Vacancies, formation energies and compounds' faces are unchecked.", "our_tests": "In r²SCAN, on pure metals, larger slabs moved 47 defects' easiest barriers on average by 5% of their mean size (0.29 eV at most, and 8 by over 10%), their formation energies by 10% (0.22 eV, and 22), and 39 activation energies by 4% (0.28 eV, and 7). Denser k-points moved barriers and activation energies by under 1% on average, and δD's prefactor by up to twofold. Compounds' faces weren't tested so. A search can miss a lower form or route. ", "about": "As this defect travels it carries 1 Si atom the other way. A migration barrier is the highest saddle of the lowest route found on which the defect advances without end, over the lowest form that has the same atoms, which needn't lie on that route. How much it carries depends on its number too, so the activation energy adds its formation energy, with atoms taken from or given to the bulk. That is an effective energy at 300 °C, with the chemical potentials that the bulk's single defects set at the exact composition. δD is its number per area in equilibrium, with its vibrations' entropy, times its diffusion coefficient and an atom's volume, on a terrace with no steps or thermal expansion. Neither δD nor the activation energy is given where it forms for under 0.15 eV in this slab, since a face with so cheap a defect wouldn't stay as it was cut. Rates are from classical harmonic transition-state theory, with the forms in equilibrium with each other, and are poor for barriers under about 0.15 eV. All methods use r²SCAN's vibrations of all the free atoms, in which any mode under 0.7 THz counts as that, but for a saddle's unstable one. Diffusion is that of a walk on the listed hops. A hop with no prefactor of its own takes that of r²SCAN's limiting one, and a form with no vibrations of its own takes the entropy of r²SCAN's lowest. The walk's count of parallel paths can be threefold off. The temperatures stand for a working chip, an accelerated test and the hottest step in making its wiring, at zero pressure. The current's force isn't calculated here. Lengths are in Å, volumes in Å³, charges in e and moments in μB. Bader charges are rough, and are left out where the program found their basins unstable.", "search": {"about": "The potential tried hops of near atoms of either element into an empty site, and of two in a chain where one alone fell back. The defect had to stay within about 5 Å across, with at most three further misplaced atoms or empty sites, and no deeper than 1.6 Å. It sought no saddle over 7 eV. r²SCAN screened the likely hops by single points, and refined the lowest routes by climbing-image elastic bands.", "on the potential": {"forms": 3, "elastic bands": 13}, "in r²SCAN": {"single points": 4, "relaxations": 1, "elastic bands": 2}}, "supercell": [[7.3267, -7.9832, 0.0], [7.3267, 7.9832, 0.0], [0.0, 0.0, 23.0]], "top layers of the clean face, in r²SCAN": {"Si": {"mean Bader charge": -1.4}, "Sc": {"mean Bader charge": 1.45}}, "forms, with energies over each method's lowest": [{"form": 1, "energy, eV": {"r²SCAN": 0.0, "PBEsol": 0.0, "RPBE": 0.0}, "in r²SCAN": {"parts": [{"part": "Si vacancy", "site's depth under the top": 0.4, "neighbours": {"Si": "2 at 2.37", "Sc": "4 at 2.74, 2 at 2.98"}, "neighbours in the perfect cell": {"Si": "2 at 2.46", "Sc": "4 at 2.74, 2 at 2.98"}, "neighbours' mean Bader charges": {"Si": -1.79, "Sc": 1.38}}], "structure": {"elements, in order": "Si8Sc8Si23Sc24", "positions": [[0.9158, 0.0, 7.0763], [4.5792, -3.9916, 7.0763], [4.5792, 0.0, 7.0763], [4.5792, 3.9916, 7.0763], [8.2426, -3.9916, 7.0763], [8.2426, 0.0, 7.0763], [8.2426, 3.9916, 7.0763], [11.9059, 0.0, 7.0763], [2.7475, 1.9958, 6.5], [6.4109, -1.9958, 6.5], [6.4109, 1.9958, 6.5], [6.4109, 5.9874, 6.5], [10.0742, -1.9958, 6.5], [10.0742, 1.9958, 6.5], [2.7475, -1.9958, 6.5], [6.4109, -5.9874, 6.5], [2.7475, 0.0032, 8.6582], [8.2923, -5.9855, 12.0791], [6.4103, -3.9915, 8.6518], [4.588, -1.9894, 11.9947], [6.4103, -1.9943, 13.6489], [6.4114, 0.0001, 8.6517], [4.529, 1.9974, 12.0789], [6.4229, 1.997, 13.5919], [6.4113, 3.9917, 8.6517], [11.9151, -1.9994, 11.9948], [6.4107, 5.989, 13.649], [10.0742, -3.9946, 8.6582], [8.233, -1.9994, 11.9948], [10.0741, -2.044, 13.6382], [10.0742, -0.0046, 8.6517], [8.2641, 1.9969, 11.9649], [10.074, 1.9971, 13.6139], [10.0742, 3.9964, 8.6517], [8.2329, 5.9939, 11.9947], [2.7469, -1.9448, 13.6381], [13.7371, 0.0001, 8.6517], [11.8837, 1.9972, 11.965], [6.3982, -5.9857, 13.5919], [8.2394, -5.9872, 9.23], [2.7472, 0.0098, 11.4245], [0.8917, 0.0214, 14.0351], [4.58, -1.9939, 9.2083], [6.4082, -4.0107, 11.4136], [4.5771, -3.9878, 14.029], [4.5823, 1.996, 9.2299], [6.4128, 0.0216, 11.4135], [4.6023, 0.0212, 14.0352], [11.9067, -1.9973, 9.2083], [6.4131, 3.9723, 11.4136], [4.6029, 3.9736, 14.0355], [8.2417, -1.9974, 9.2083], [10.074, -3.9987, 11.4247], [8.2184, -4.0094, 14.0357], [8.2473, 1.996, 9.1996], [10.0741, -0.009, 11.4169], [8.244, -0.0013, 14.0292], [8.2416, 5.9893, 9.2082], [10.0738, 4.0028, 11.4169], [8.2439, 3.9951, 14.0289], [11.901, 1.996, 9.1996], [13.7351, 0.022, 11.4135], [11.9041, -0.001, 14.0291]]}}}], "hops, with energies likewise": [{"hop": 1, "from form": 1, "to form": 1, "moves": ["Si goes 3.69 Å, from Si's site to Si's site"], "saddle, eV": {"r²SCAN": 2.74, "PBEsol": 2.8, "RPBE": 2.43}, "r²SCAN Vineyard prefactor from form 1, THz": 270.0}, {"hop": 2, "from form": 1, "to form": 1, "moves": ["Si goes 3.89 Å, from Si's site to Si's site"], "saddle, eV": {"r²SCAN": 3.17, "PBEsol": 3.42, "RPBE": 2.88}, "r²SCAN Vineyard prefactor from form 1, THz": 75.0}], "directions": {"along [001]": {"the hops in one period of r²SCAN's route, each in some orientation and sense": [1], "limiting hop": {"r²SCAN": 1, "PBEsol": 1, "RPBE": 1}, "migration barrier, eV": {"r²SCAN": 2.74, "PBEsol": 2.8, "RPBE": 2.43, "spread": "0.37 eV, or 14% of their mean size"}, "activation energy, with its formation, eV": {"r²SCAN": 4.57, "PBEsol": 4.82, "RPBE": 4.16, "spread": "0.65 eV, or 14% of their mean size"}, "rates": {"r²SCAN unstable mode, i THz": 4.4, "r²SCAN Vineyard prefactor from form 1, in the fixed cell, THz": 270.0, "log10 of the passages over one such saddle each way, per second, over the number of defects in the lowest form": {"100 °C": {"r²SCAN": -22.6, "PBEsol": -23.4, "RPBE": -18.4, "spread": 5.0}, "300 °C": {"r²SCAN": -9.7, "PBEsol": -10.2, "RPBE": -6.9, "spread": 3.3}, "400 °C": {"r²SCAN": -6.1, "PBEsol": -6.6, "RPBE": -3.8, "spread": 2.8}}}, "log10 of the defect's own diffusion coefficient at 300 °C, in cm²/s": {"r²SCAN": -24.5, "PBEsol": -25.1, "RPBE": -21.8}, "log10 of δD, in cm³/s": {"100 °C": {"r²SCAN": -68.9, "PBEsol": -72.2, "RPBE": -63.4, "spread": 8.8}, "300 °C": {"r²SCAN": -47.4, "PBEsol": -49.5, "RPBE": -43.8, "spread": 5.7}, "400 °C": {"r²SCAN": -41.4, "PBEsol": -43.2, "RPBE": -38.3, "spread": 4.9}}, "limiting saddle, in r²SCAN": {"moving atoms": [{"element": "Si", "off the straight line": 1.53, "neighbours": {"Sc": "2 at 2.52", "Si": "1 at 2.56"}, "Bader charge": -1.31}], "structure": {"elements, in order": "Si8Sc8Si23Sc24", "positions": [[0.9158, 0.0, 7.0763], [4.5792, -3.9916, 7.0763], [4.5792, 0.0, 7.0763], [4.5792, 3.9916, 7.0763], [8.2426, -3.9916, 7.0763], [8.2426, 0.0, 7.0763], [8.2426, 3.9916, 7.0763], [11.9059, 0.0, 7.0763], [2.7475, 1.9958, 6.5], [6.4109, -1.9958, 6.5], [6.4109, 1.9958, 6.5], [6.4109, 5.9874, 6.5], [10.0742, -1.9958, 6.5], [10.0742, 1.9958, 6.5], [2.7475, -1.9958, 6.5], [6.4109, -5.9874, 6.5], [2.7527, 0.005, 8.664], [8.3984, -5.9874, 12.065], [6.4128, -3.994, 8.6446], [4.5792, -2.0827, 11.9729], [6.4706, -2.0796, 13.5865], [6.4056, 0.005, 8.664], [4.5791, 1.9959, 12.5587], [4.5792, 1.9959, 15.1217], [6.4056, 3.9867, 8.664], [11.9059, -1.9088, 11.9728], [6.4705, 6.0713, 13.5864], [10.0795, -3.9965, 8.664], [8.2426, -1.9958, 11.9397], [10.0146, -1.912, 13.5865], [10.0723, 0.0024, 8.6445], [8.0867, 1.9959, 12.065], [10.0243, 1.9959, 13.5735], [10.0723, 3.9893, 8.6446], [8.2426, 5.9875, 11.9397], [2.6878, -2.0795, 13.5865], [13.7395, 0.0024, 8.6445], [11.9059, 1.9959, 11.9346], [6.4607, -5.9874, 13.5735], [8.2473, -5.9874, 9.2156], [2.802, -0.0204, 11.4286], [1.0009, 0.0451, 14.0236], [4.5792, -2.0047, 9.2076], [6.4543, -4.0527, 11.3939], [4.5792, -4.0458, 14.0067], [4.5792, 1.9958, 9.2905], [6.3563, -0.0203, 11.4287], [4.5793, -0.3411, 14.1811], [11.9059, -1.9869, 9.2075], [6.3564, 4.0121, 11.4286], [4.5792, 4.3328, 14.1809], [8.2426, -1.9958, 9.1918], [10.1287, -3.9711, 11.4286], [8.3278, -4.0367, 14.0236], [8.2378, 1.9958, 9.2157], [10.0308, 0.0612, 11.3939], [8.1574, 0.0452, 14.0237], [8.2425, 5.9875, 9.1918], [10.0308, 3.9305, 11.3939], [8.1572, 3.9465, 14.0237], [11.9059, 1.9958, 9.1898], [13.781, 0.0612, 11.3939], [11.9059, 0.0544, 14.0066]]}}}, "across [001]": {"the hops in one period of r²SCAN's route, each in some orientation and sense": [2], "limiting hop": {"r²SCAN": 2, "PBEsol": 2, "RPBE": 2}, "migration barrier, eV": {"r²SCAN": 3.17, "PBEsol": 3.42, "RPBE": 2.88, "spread": "0.54 eV, or 17% of their mean size"}, "activation energy, with its formation, eV": {"r²SCAN": 5.0, "PBEsol": 5.43, "RPBE": 4.61, "spread": "0.82 eV, or 16% of their mean size"}, "rates": {"r²SCAN unstable mode, i THz": 3.2, "r²SCAN Vineyard prefactor from form 1, in the fixed cell, THz": 75.0, "log10 of the passages over one such saddle each way, per second, over the number of defects in the lowest form": {"100 °C": {"r²SCAN": -28.9, "PBEsol": -32.3, "RPBE": -25.0, "spread": 7.3}, "300 °C": {"r²SCAN": -14.0, "PBEsol": -16.2, "RPBE": -11.4, "spread": 4.8}, "400 °C": {"r²SCAN": -9.9, "PBEsol": -11.7, "RPBE": -7.7, "spread": 4.0}}}, "log10 of the defect's own diffusion coefficient at 300 °C, in cm²/s": {"r²SCAN": -28.8, "PBEsol": -31.0, "RPBE": -26.2}, "log10 of δD, in cm³/s": {"100 °C": {"r²SCAN": -75.2, "PBEsol": -81.0, "RPBE": -69.9, "spread": 11.1}, "300 °C": {"r²SCAN": -51.6, "PBEsol": -55.4, "RPBE": -48.2, "spread": 7.2}, "400 °C": {"r²SCAN": -45.1, "PBEsol": -48.3, "RPBE": -42.2, "spread": 6.1}}, "limiting saddle, in r²SCAN": {"moving atoms": [{"element": "Si", "off the straight line": 2.06, "neighbours": {"Sc": "2 at 2.53"}, "Bader charge": -1.53, "moment": 0.34}], "structure": {"elements, in order": "Si8Sc8Si23Sc24", "positions": [[0.9158, 0.0, 7.0763], [4.5792, -3.9916, 7.0763], [4.5792, 0.0, 7.0763], [4.5792, 3.9916, 7.0763], [8.2426, -3.9916, 7.0763], [8.2426, 0.0, 7.0763], [8.2426, 3.9916, 7.0763], [11.9059, 0.0, 7.0763], [2.7475, 1.9958, 6.5], [6.4109, -1.9958, 6.5], [6.4109, 1.9958, 6.5], [6.4109, 5.9874, 6.5], [10.0742, -1.9958, 6.5], [10.0742, 1.9958, 6.5], [2.7475, -1.9958, 6.5], [6.4109, -5.9874, 6.5], [2.7475, 0.0154, 8.656], [8.25, -5.9863, 12.0628], [6.406, -3.9916, 8.6489], [4.543, -1.9723, 11.9635], [6.3419, -1.9694, 13.5697], [6.4109, 0.0, 8.6454], [4.5716, 1.9969, 12.0628], [6.4798, 1.9694, 13.5697], [6.4157, 3.9916, 8.6489], [11.8983, -1.9969, 12.0627], [6.4798, 6.0139, 13.5697], [10.0742, -3.9917, 8.6896], [8.25, -1.9969, 12.0628], [10.0742, -3.9916, 15.7013], [10.0742, -0.0154, 8.656], [8.2786, 1.9723, 11.9635], [10.0742, 1.9159, 13.6166], [10.0742, 3.9916, 8.6493], [8.2787, 6.0109, 11.9635], [2.7474, -1.9159, 13.6167], [13.7376, 0.0, 8.6454], [11.8698, 1.9723, 11.9635], [6.3418, -6.0139, 13.5697], [8.2367, -5.9811, 9.2299], [2.7475, 0.0504, 11.4188], [0.8977, 0.0636, 14.0404], [4.5662, -1.9901, 9.1952], [6.3692, -3.9916, 11.4025], [4.5502, -3.9916, 14.0126], [4.585, 2.0022, 9.23], [6.4108, 0.0, 11.3946], [4.5973, 0.0634, 14.0405], [11.9117, -2.0022, 9.23], [6.4524, 3.9916, 11.4025], [4.7171, 3.9917, 14.1082], [8.2368, -2.0022, 9.2299], [10.0741, -3.9916, 11.5216], [8.1047, -3.9917, 14.1082], [8.2556, 1.9901, 9.1952], [10.0742, -0.0504, 11.4188], [8.2244, -0.0635, 14.0405], [8.2556, 5.9931, 9.1952], [10.0742, 3.9916, 11.41], [8.2715, 3.9916, 14.0126], [11.893, 1.9901, 9.1952], [13.7376, 0.0, 11.3946], [11.924, -0.0635, 14.0404]]}}}}, "for reference, copper's vacancy on (111), calculated alike": {"migration barrier, eV": {"r²SCAN": 0.74, "PBEsol": 0.75, "RPBE": 0.63}, "activation energy, with its formation, eV": {"r²SCAN": 1.61, "PBEsol": 1.68, "RPBE": 1.35}}, "doubts": ["Some of these results are doubtful; see the notes after them."], "notes_on_the_results": {"doubts": ["The search found other magnetic states, lower by up to 0.14 eV in r²SCAN, 0.06 eV in PBEsol and 0.08 eV in RPBE. Their energies are used, but their structures weren't relaxed again. r²SCAN tends to overstate metals' magnetism."]}, "run_times": ["r²SCAN relaxation of the crystal, and its stresses in each functional, in the DFT code (4 atoms): 109 s on 16 vCPUs (AMD EPYC).", "r²SCAN relaxation of the clean face in the DFT code (8 atoms): 9 s on 16 vCPUs (Intel Xeon).", "r²SCAN relaxation (64 atoms): 21 s on one H100.", "r²SCAN single point, with a search for lower electronic states, in the DFT code, 4 runs (63 to 64 atoms): 178 to 836 s each on 16 vCPUs (AMD EPYC, AMD EPYC 9755, Intel Xeon).", "PBEsol single point, with a search for lower electronic states, in the DFT code, 4 runs (63 to 64 atoms): 137 to 594 s each on 16 vCPUs (Intel Xeon, Intel Xeon 6975P-C, Intel Xeon Platinum 8488C).", "RPBE single point, with a search for lower electronic states, in the DFT code, 4 runs (63 to 64 atoms): 101 to 707 s each on 16 vCPUs (AMD EPYC, AMD EPYC 9755, Intel Xeon, Intel Xeon 6975P-C).", "r²SCAN vibrations in the DFT code (64 atoms): 255 s on 16 vCPUs (AMD EPYC).", "search for forms and paths on a learned potential (63 atoms): 205 s on 16 vCPUs (AMD EPYC).", "r²SCAN single points on proposed structures in the DFT code (63 atoms): 188 s on 16 vCPUs (Intel Xeon).", "r²SCAN relaxation (63 atoms): 59 s on 16 vCPUs (Intel Xeon 6975P-C).", "r²SCAN climbing-image elastic band in the DFT code, 2 runs (63 atoms): 645 to 779 s each on 16 vCPUs (Intel Xeon).", "r²SCAN vibrations, for some of the atoms, in the DFT code, 4 runs (63 atoms): 44 to 47 s each on one H100.", "r²SCAN vibrations, for some of the atoms, in the DFT code, 2 runs (63 atoms): 851 to 2,208 s each on 16 vCPUs (AMD EPYC, Intel Xeon)."]}